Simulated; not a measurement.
{"formula": "Pt7ZnGe2Bi2", "space_group": "I4/mmm", "property": "band gap", "method": {"name": "HSE06, without phonons or spin–orbit coupling, but for the values that name the coupling", "program": "dft", "known_error": "In our tests HSE06 closed several narrow gaps, of up to 0.3 eV, and an optical one of 0.75 eV. A zero can also be false where the real crystal has a lower symmetry."}, "structure": {"cell": {"a": 3.935, "c": 30.205}, "sites": [["Pt", "2a", 0, 0, 0], ["Pt", "4e", 0, 0, 0.1956], ["Pt", "8g", 0, 0.5, 0.0652], ["Zn", "2b", 0, 0, 0.5], ["Ge", "4e", 0, 0, 0.1154], ["Bi", "4e", 0, 0, 0.2897]], "relaxed_in": "r²SCAN", "starting_structure": "a calculated one from the Alexandria database"}, "values": {"band_gap_eV": 0.0, "band_gap_with_spin_orbit_eV": 0.0}, "ground_state": {"method": "r²SCAN", "program": "dft", "energy_above_hull_meV_per_atom": 89, "band_gap_eV": 0.0, "band_gap_with_spin_orbit_eV": 0.0, "magnetic_order": "none"}, "notes_on_the_results": {"notes": ["When HSE06 is made self-consistent with spin–orbit coupling, there is still no gap."]}, "run_times": {"this_property": ["HSE06 single point with band energies (12 atoms, 81 k-points, bands at 11 k-points): 28 s on 16 vCPUs (AMD EPYC).", "r²SCAN+SOC single point with band energies (12 atoms, 144 k-points, with a search for the band edges over many further k-points): 39 s on 16 vCPUs (Intel Xeon).", "HSE06+SOC single point with band energies (12 atoms, 81 k-points, bands at 3 k-points): 4.9 min on 32 vCPUs (Intel Xeon).", "Together these used 2.9 vCPU-hours."]}}